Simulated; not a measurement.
{"title": "Na dissolved in Cu", "series": ["Guests in Cu, on the host's site", "Na in elemental metals, on the host's site"], "method": "Plane-wave PAW DFT in our DFT code, in a neutral periodic cell of the ideal crystal, of fixed size, at 0 K, with no zero-point energy or spin–orbit coupling. The learned potential PET-MAD-S 1.6 proposed starting structures, and gives none of the values. r²SCAN relaxed them with quicker settings: a 2×2×2 k-mesh, a smearing of 0.2 eV, coarser grids, larger cores for a host's late metals, and plane waves that fade out around 390 eV. r²SCAN's energies are single points at those structures, on a 6×6×6 mesh (interpolated from a coarser one) with that cutoff at 450 eV and a search for lower electronic and magnetic states, and are extrapolated from a smearing of 0.1 eV to none. PBEsol, RPBE and optB86b-vdW gave single points on the coarse mesh, with spin only where r²SCAN has moments and with those structures stretched to each one's own lattice, and take r²SCAN's correction for the mesh.", "definitions": "A solution energy is that of putting one guest atom in the crystal, and is positive where that costs energy. The guest comes from body-centred cubic Na. A removed host atom joins the host. A relaxation volume is by how much the defect would swell a free crystal, from the cell's pressure. The strain energy is roughly what that swelling would take off the solution energy, and hasn't been taken off. A route's highest saddle includes the making of any vacancy, and so is its activation energy in equilibrium, along its easiest direction. Routes and sites that aren't listed aren't compared, and may be lower.", "known_errors": "These solution energies haven't been checked against measurements. In metals, solutes' activation energies by vacancies were on average 6% off the measured ones, and their differences 74%. That misses our mark for the differences. In tests, a final mesh 1.6 times as dense moved 9 solution energies by 0.03 eV on average (0.9% of their size, and 0.06 eV at most). Cells of twice the size moved 15 solution energies by 0.05 eV on average (1.4% of their size, and 0.19 eV at most). VASP in our DFT code's place moved 9 solution energies by 0.01 eV on average (0.3% of their size, and 0.03 eV at most).", "host": {"name": "Cu", "structure": "face-centred cubic", "space_group": "Fm-3m (225)", "r²SCAN lattice constants, Å": [3.576, 3.576, 3.576], "r²SCAN bulk modulus, GPa": 162, "supercell": "108 sites, at least 10.73 Å from their images"}, "sites": {"on the Cu site": {"solution energy, eV": {"r²SCAN": 1.59, "PBEsol": 1.7, "RPBE": 1.43, "optB86b-vdW": 1.45}, "agreement": "r²SCAN, PBEsol, RPBE and optB86b-vdW put it from 1.43 to 1.70 eV, a spread of 17% of r²SCAN's value.", "in r²SCAN": {"guest's nearest atoms' distances, Å": {"Cu": [2.61, 2.61, 2.61, 2.61, 2.61, 2.61, 2.61, 2.61, 2.61, 2.61, 2.61, 2.61]}, "guest's Bader charge, e": 0.74, "guest's Bader volume, Å³": 6.5, "guest's moment, μB": 0.0, "relaxation volume, Å³": 7.3, "those distances in the perfect crystal, Å": {"Cu": [2.53, 2.53, 2.53, 2.53, 2.53, 2.53, 2.53, 2.53, 2.53, 2.53, 2.53, 2.53]}, "guest's distance from the site, Å": 0.0, "largest move of a host atom, Å": 0.08, "strain energy of the fixed cell, eV": 0.02, "atoms around the guest (x y z from it, Å)": "Cu -1.85 0.00 1.85; Cu -1.85 0.00 -1.85; Cu -1.85 -1.85 0.00; Cu 0.00 1.85 1.85; Cu 1.85 1.85 0.00; Cu -1.85 1.85 0.00; Cu 0.00 1.85 -1.85; Cu 0.00 -1.85 1.85; Cu 1.85 0.00 1.85; Cu 1.85 0.00 -1.85; Cu 0.00 -1.85 -1.85; Cu 1.85 -1.85 0.00"}}}, "compared": {"each route's highest saddle over the guest on its lowest site, eV": {"by vacancies": {"r²SCAN": 1.61, "PBEsol": 1.72, "RPBE": 1.31, "optB86b-vdW": 1.55}}}, "run_times": ["r²SCAN relaxation of the perfect supercell, in our DFT code (108 atoms): 44 s on 16 vCPUs (AMD EPYC).", "r²SCAN single points at the full cutoff, on the fine mesh with a search for lower electronic states, and on the coarse mesh, in our DFT code, 2 runs (108 atoms): 848 to 1,082 s each on 16 vCPUs (AMD EPYC).", "single points in PBEsol, RPBE, optB86b-vdW, in our DFT code, 2 runs (108 atoms): 160 to 261 s each on 8 vCPUs (AMD EPYC, Intel Xeon).", "relaxations of a reference crystal or molecule in each functional, in our DFT code, 4 runs (1 to 2 atoms): 7 to 15 s each on 8 vCPUs (AMD EPYC).", "a search for single sites' forms with the learned potential PET-MAD-S 1.6, which only proposes structures (108 atoms): 54 s on 4 vCPUs (AMD EPYC).", "r²SCAN relaxations of one site, in our DFT code (108 atoms): 44 s on 8 vCPUs (AMD EPYC)."]}